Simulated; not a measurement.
{"fragment": "SiI4", "formula": "SiI4", "face": "NbSi₂(10-12)", "about": "Part of a network of reactions for the thermal atomic layer deposition of NbSi2 on itself. The slab was cut from the crystal at rev-vdW-DF2's lattice (a = 4.810, c = 6.607 Å), and is 7.6 Å thick, with its lowest 52% of atoms held and Si outermost. In rev-vdW-DF2 it had the lowest surface energy, by only 1 to 3%, of 24 endings of 6 low-index faces that aren't polar, each in its smallest cell, at chemical potentials midway between those of the film's equilibria with its two neighbouring solids. In rev-vdW-DF2's tests of this slab with Cl, CO and an adatom, a finer k-mesh than the energies' moved an energy of adsorption by up to 0.006 eV (0.5%), a wider cell (where the site was the same) by 0.01 eV (1.0%), and more held layers by 0.03 eV (2.5%), where the percentages are of those energies' mean size.", "method": "Plane-wave PAW DFT. rev-vdW-DF2 made the structures and vibrations, from starts that learned potentials proposed, and r²SCAN+rVV10, optB88-vdW and RPBE are single points on those structures. optB88-vdW is close kin to rev-vdW-DF2, so their agreement shows little, and RPBE has no dispersion, so it binds large fragments too weakly. A star marks what is adsorbed. Each fragment is alone in its cell on a clean face, where a film that grows is crowded and rough. Energies are electronic, with no zero-point energy unless they say so. The slab is Nb27Si60, with its lowest 45 atoms held, in a cell of 1.53 nm² by 27.5 Å, with a dipole correction. Its k-mesh is 2×2 shifted for structures and 3×3 shifted for energies, which are extrapolated from a Gaussian smearing of 0.2 eV. Each energy had a search for lower electronic states. rev-vdW-DF2's also tested for a magnet, and the other methods have spin only where it found one. Free molecules and solids were relaxed in rev-vdW-DF2 too, in cells and meshes of their own, and each method has one cutoff for them and the slab. Atoms count as bonded within 1.22 times the sum of their covalent radii plus 0.1 Å, and hollows of different stacking aren't told apart. Wavenumbers are with the slab held still, so by the reduced mass the stretch of a bond to one of its atoms is too low, by up to about half where that atom is much the lighter.", "search": "The learned potential PET-MAD relaxed 112 starts, which were made by bringing the free molecule down onto the face, so a form that lies behind a barrier isn't among them. It then tried 96 changes to the lowest. Another learned potential relaxed 144 more starts. DFT relaxed 5 of the proposed structures.", "known_errors": ["Against 9 binding energies of H, O and small molecules on Ru, Rh and Ir, derived from measurements, the mean absolute error was 0.33 eV (29% of the mean size) in rev-vdW-DF2, 0.49 (43%) in r²SCAN+rVV10, 0.33 (29%) in optB88-vdW and 0.29 (25%) in RPBE. In rev-vdW-DF2, all of them were too strong. RPBE's error is mostly that of NH₃ and two alkanes, which it binds too weakly or not at all. In rev-vdW-DF2, 7 differences between them of over 0.2 eV (0.61 on average) were 25% off, and 100% had the right sign. So rev-vdW-DF2 missed our pass mark (0.2 eV and 25%, with differences under 50% off and 85% right in sign). Trends between faces are barely tested. No measured case had a halogen, a precursor or a large ligand, or was on Mo or a compound.", "A random 75 early fragments were searched again, about three times as hard and from another seed. In rev-vdW-DF2 that found a state over 0.1 eV lower (3% of a mean formation energy) in 6 of them, by at most 0.8 eV. The larger ones among them had had about 50 to 65 starts on PET-MAD, where later ones have 112."], "first_starts_that_became_something_else_on_PET-MAD": {"SiI3* + I*": 23, "SiI2* + 2 I*": 10}, "adsorption_energy_eV": {"reaction": "SiI4(g) → SiI4*", "rev-vdW-DF2": -0.94, "r²SCAN+rVV10": -0.85, "optB88-vdW": -0.99, "RPBE": 0.3, "range": "1.29 eV, 168% of their mean size (0.14 eV without RPBE)", "signs": "differ, but only by RPBE's"}, "formation_energy_eV": {"reaction": "4 HI(g) + SiH4(g) → SiI4* + 4 H2(g)", "rev-vdW-DF2": -3.61, "r²SCAN+rVV10": -3.61, "optB88-vdW": -3.72, "RPBE": -2.02, "range": "1.70 eV, 52% of their mean size (0.11 eV without RPBE)", "signs": "agree"}, "desorption": {"about": "Whole, by detailed balance with an ideal gas, assuming that every collision sticks with no barrier, on 15 sites a nm². It may react sooner. The adsorbate's atoms vibrate harmonically on a rigid slab, with imaginary modes and those under 50 cm⁻¹ raised to that, which understates the entropy of what is loosely bound.", "°C": [200, 300, 400], "rev-vdW-DF2_zero_point_change_on_adsorbing_eV": 0.01, "free_energy_of_adsorption_at_10_Pa_eV": {"rev-vdW-DF2": [0.37, 0.63, 0.88], "r²SCAN+rVV10": [0.46, 0.71, 0.97], "optB88-vdW": [0.32, 0.58, 0.84]}, "log10_rate_constant_per_s": {"rev-vdW-DF2": [7.5, 9.0, 10.1], "r²SCAN+rVV10": [8.4, 9.8, 10.7], "optB88-vdW": [7.0, 8.6, 9.7], "range": [1.4, 1.2, 1.0]}, "unbound_at_this_structure_or_too_weakly_bound_for_a_rate_in": ["RPBE"]}, "in_rev-vdW-DF2": {"bonded": "I to 1 Nb", "bonds_to_the_slab_Å": {"I1–Nb(s)": [2.99]}, "own_bonds_Å": {"I1–Si2": 2.59, "Si2–I3": 2.47, "Si2–I4": 2.51, "Si2–I5": 2.52}, "bader_charge_e": -0.14, "bader_charges_e": {"I1": -0.3, "Si2": 1.17, "I3": -0.38, "I4": -0.35, "I5": -0.28}, "work_function_eV": {"clean": 4.98, "with_it": 4.63}, "d_band_centre_of_the_bonded_atoms_when_clean_eV": 0.64, "largest_move_of_a_slab_atom_Å": 0.14, "wavenumbers_cm-1": "14 16 23 27 36 39 52 66 73 76 95 114 303 334 376", "poses_and_their_eV_above_it_on_the_structures_mesh": [["I to 1 Nb", 0.0], ["I to 1 Nb; I to 1 Nb and 1 Si", 0.04], ["I to 1 Nb and 1 Si", 0.06], ["I to 1 Nb", 0.12]], "structure_Å": "I1 0.00 0.00 2.28; Si2 0.29 -2.23 3.57; I3 0.05 -1.77 5.99; I4 2.63 -2.95 3.04; I5 -1.25 -3.90 2.48; Nb(s) -0.03 -0.61 -0.65"}, "doubts": ["Some of these results are doubtful; see the notes after them."], "notes_on_the_results": {"doubts": ["In DFT 1 of its 5 starts didn't stay whole, and the lowest of those became SiI3* + I*, so this minimum may be a high and short-lived one, whose energy is no guide to how strongly the face binds it."]}, "run_times": ["a search for a fragment's poses with the learned potential PET-MAD (92 atoms): 768 s on 16 vCPUs (AMD EPYC).", "relaxations with a learned potential, and not DFT (92 atoms): 13 s on one shared H100.", "rev-vdW-DF2 relaxation of a slab, 6 runs (87 to 92 atoms): 33 to 1,235 s each on 16 vCPUs (AMD EPYC, Intel Xeon).", "rev-vdW-DF2 single point on a slab, with a search for lower electronic states, 4 runs (87 to 92 atoms): 26 to 355 s each on 16 vCPUs (AMD EPYC, Intel Xeon).", "r²SCAN+rVV10 single point on a slab, with a search for lower electronic states, 2 runs (87 to 92 atoms): 167 to 464 s each on 16 vCPUs (AMD EPYC, Intel Xeon).", "optB88-vdW single point on a slab, with a search for lower electronic states, 2 runs (87 to 92 atoms): 37 to 63 s each on 16 vCPUs (AMD EPYC).", "RPBE single point on a slab, with a search for lower electronic states, 2 runs (87 to 92 atoms): 46 to 49 s each on 16 vCPUs (AMD EPYC, Intel Xeon).", "rev-vdW-DF2 force constants of an adsorbate by finite differences in the DFT code (92 atoms): 572 s on 16 vCPUs (Intel Xeon)."]}